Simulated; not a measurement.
{"formula": "Hf3N4", "space_group": "I-43d", "property": "surface energy and band edges", "of": {"face": "(2 1 1)", "terminations": ["N, with N at 0.36 Å and Hf at 0.70 Å beneath it as cut", "N, with Hf at 0.71 Å beneath it as cut"]}, "method": {"name": "r²SCAN on a slab", "program": "dft"}, "notes": ["The cut breaks 36.3 Hf–N (2.19 to 2.46 Å) bonds per nm², for the two new faces together.", "The slab's two sides differ, so its energy and stress are their means, and any pair of numbers is in the order of the terminations.", "The slab is bare and stoichiometric. A learned potential (PET-OMat) chose its cut.", "The values leave out spin–orbit coupling.", "The remaining notes are on the crystal's structure and ground state.", "The measured crystal that matches it was made under high pressure, and may be only metastable at normal pressure.", "A real form can lie above another if it is made at high pressure or temperature. DFT can also misrank two forms, as r²SCAN puts rutile above anatase, and hcp Co above bcc.", "The gap in r²SCAN is typically 20 to 30% too narrow, by our tests.", "With spin–orbit coupling a gap in r²SCAN is usually too narrow, so it needn't be nearer the real one than the gap without."], "caution": "Some of these results are doubtful; see the notes after them.", "structure": {"cell": {"a": 6.708}, "sites": [["Hf", "12a", 0.375, 0, 0.25], ["N", "16c", 0.0649, 0.0649, 0.0649]], "relaxed_in": "r²SCAN", "starting_structure": "a measured one from the Crystallography Open Database", "slab": {"atoms": 84, "thickness_A": 16.4, "surface_cell": {"a": 5.81, "b": 9.49, "gamma": 90.0}}}, "values": {"mean_surface_energy_J_per_m2": null, "ionisation_energy_eV": null, "electron_affinity_eV": null}, "ground_state": {"method": "r²SCAN", "program": "dft", "energy_above_hull_meV_per_atom": 87, "magnetic_order": "none"}, "notes_on_the_results": {"notes": ["As cut, the slab has an electric field inside, from a polar cut or from charge that passes between its sides, and it wasn't relaxed. Another termination of this face needn't have one. Such a field tilts a slab's levels, and makes its energy depend on its thickness. So its figures are unreliable, and none is given as a value.", "The remaining notes are on the crystal's structure and ground state.", "The crystal lies 87 meV per atom above another structure of this formula, one from OQMD in space group C2/m."], "on_the_method": {"known_error": "None applies, since it gives no value."}}, "run_times": {"this_property": ["The learned potential PET-OMat, first guess at the structure, which DFT may not use (14 atoms): 13 s on 4 vCPUs (Intel Xeon).", "The learned potential PET-OMat, screening and relaxations of candidate slabs, 4 runs (at most 128 atoms): from 1.9 min (1 face) to 3.6 min (8 faces) on 16 vCPUs (AMD EPYC), summing to 10 min.", "r²SCAN single point, 15 runs: from 26 s (56 atoms, 9 k-points, cell with vacuum) to 17 min (126 atoms, 40 k-points, cell with vacuum) on 16 vCPUs, summing to 56 min.", "r²SCAN single point, 6 runs: from 16 s (14 atoms, 72 k-points) to 3.6 min (14 atoms, 1,620 k-points) on 4 vCPUs (AMD EPYC), summing to 8.2 min.", "r²SCAN relaxation in a fixed cell, 4 runs (cell with vacuum): from 46 s (56 atoms, 9 k-points, 7 steps) to 6.3 min (140 atoms, 12 k-points, 6 steps) on 16 vCPUs (AMD EPYC), summing to 10 min.", "r²SCAN single point with band energies, 2 runs (cell with vacuum): 2.1 min (84 atoms, 9 k-points, bands at 16 k-points) and 8.0 min (140 atoms, 15 k-points, bands at 14 k-points) on 16 vCPUs (AMD EPYC).", "r²SCAN single point with band energies, 2 runs (14 atoms, bands at 1 k-point): 8 s (4×4×4 k-mesh) and 10 s (5×5×5 k-mesh) on 4 vCPUs (AMD EPYC).", "HSE06 single point with band energies (14 atoms, 5×5×5 k-mesh, bands at 1 k-point): 63 s on 16 vCPUs (AMD EPYC).", "HSE06 single point (84 atoms, 6 k-points, cell with vacuum): 62 min on 32 vCPUs (AMD EPYC).", "HSE06 single point (56 atoms, 4 k-points, cell with vacuum): 16 min on 16 vCPUs (AMD EPYC).", "Together these used 61 vCPU-hours.", "These runs were for 6 cuts of its faces together."]}}